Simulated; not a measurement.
{"formula": "La2AuGa", "space_group": "P4/mmm", "property": "relaxed structure and formation energy", "method": {"name": "r²SCAN", "program": "dft", "known_error": "On alloys and other crystals with few anions or none in our tests, it missed measured formation enthalpies by 0.05 eV per atom and volumes by 1.5% on average. Its competing phases and elements may have used any of our builds. Put on one zero, their energies agreed within 0.13 meV per atom in nine of ten, but about one magnetic run in fifty ended in another state."}, "notes": ["A learned potential took the relaxation's first steps, and DFT finished it. No distortion of lower symmetry was looked for, except any that an order of spins or orbitals brings, so the crystal may be unstable against one.", "The values with spin–orbit coupling rest on a further run, with no atom moved. All the others leave it out.", "The hull is built from a list of measured and predicted phases of these elements, in the same method. Most of those were relaxed by a learned potential and then loosely by DFT, which in a few left the potential's cell as it was.", "In our tests the cohesive energies of 22 transition metals missed by 0.4 eV per atom on average, and a compound carries its elements' errors in proportion.", "The states at the Fermi level are averaged over about 0.1 eV.", "The formation energy is relative to double hcp La, fcc Au and α-Ga.", "Our list of phases has no other structure of this formula, so none was compared."], "structure": {"cell": {"a": 3.725, "c": 7.744}, "sites": [["La", "2g", 0, 0, 0.2501], ["Au", "1c", 0.5, 0.5, 0], ["Ga", "1d", 0.5, 0.5, 0.5]], "relaxed_in": "r²SCAN", "before_relaxation": {"source": "a calculated one from the Alexandria database", "space_group": "P4/mmm", "cell": {"a": 3.746, "c": 7.695}, "sites": [["La", "2g", 0, 0, 0.2526], ["Au", "1c", 0.5, 0.5, 0], ["Ga", "1d", 0.5, 0.5, 0.5]]}}, "values": {"formation_energy_eV_per_atom": -0.729, "energy_above_hull_meV_per_atom": 66, "cohesive_energy_eV_per_atom": 4.26, "band_gap_eV": 0.0, "states_at_fermi_level_per_eV_per_atom": 0.79, "unenhanced_sommerfeld_coefficient_mJ_per_K2_per_mol_of_atoms": 1.85, "density_g_per_cm3": 8.42, "volume_Å3_per_atom": 26.86, "magnetic_order": "none", "formation_energy_with_spin_orbit_eV_per_atom": -0.734, "band_gap_with_spin_orbit_eV": 0.0, "states_at_fermi_level_with_spin_orbit_per_eV_per_atom": 0.74, "dimensions_of_bonding": 3, "is_polar": false, "nearest_neighbours_Å": {"La–Au": 3.27, "La–Ga": 3.27}, "neighbours": {"La": "4 Ga at 3.27 Å, 4 Au at 3.27 Å and 6 La (4 at 3.72 and 2 at 3.87 Å)", "Au": "8 La at 3.27 Å", "Ga": "8 La at 3.27 Å"}, "shortest_distances_of_other_pairs_Å": {"Au–Au": 3.72, "Ga–Ga": 3.72, "Au–Ga": 3.87}, "lowest_mixture_of_other_formulas": [{"formula": "LaAu", "space_group": "Cmcm", "share_of_atoms": 0.5, "formation_energy_eV_per_atom": -0.9, "structure_is_from": "the Materials Project"}, {"formula": "LaGa", "space_group": "Cmcm", "share_of_atoms": 0.5, "formation_energy_eV_per_atom": -0.69, "structure_is_from": "the Materials Project"}], "energy_above_that_mixture_meV_per_atom": 66}, "notes_on_the_results": {"notes": ["No lower state came from starting with parallel or opposed spins."]}, "run_times": {"relaxation_and_ground_state": ["The learned potential PET-MAD, first guess at the structure, which DFT may not use (4 atoms): 11 s on 4 vCPUs (AMD EPYC).", "r²SCAN single point, 12 runs: from 5 s (4 atoms, 294 k-points, light settings) to 32 s (8 atoms, 196 k-points, spin-polarised, light settings) on 4 vCPUs, summing to 3.2 min.", "r²SCAN relaxation (4 atoms, 384 k-points, 4 steps): 9 s on 4 vCPUs (AMD EPYC).", "r²SCAN relaxation (4 atoms, 1,960 k-points, 5 steps): 14 s on 16 vCPUs (Intel Xeon).", "r²SCAN single point with band energies (4 atoms, 432 k-points, bands at 205 k-points): 18 s on 4 vCPUs (Intel Xeon).", "r²SCAN single point with density of states (4 atoms, 1,600 k-points): 27 s on 4 vCPUs (Intel Xeon).", "r²SCAN+SOC single point with density of states (4 atoms, 1,600 k-points): 20 s on 16 vCPUs (Intel Xeon).", "Together these used 26 vCPU-minutes."]}}